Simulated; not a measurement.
{"formula": "Sr3Pd4Sn2", "space_group": "C2/m", "property": "Bader charges", "method": {"name": "r²SCAN, with Bader's analysis of the density", "program": "our DFT code", "known_error": "In our tests on over 100 crystals, our DFT code's and VASP's mean charges of an element differed by 0.01 e in the median, and by about 0.3 e at most, in perchlorates, where our DFT code's match a calculation with all the electrons."}, "notes": ["Sites are numbered by element in the order of the structure's list, and are given only where an element's atoms differ by 0.05 e or more.", "A Bader charge is not an oxidation state: in a salt it's usually smaller, and in an alloy it also counts how the atoms share the space.", "Our own script averages the atoms' charges, and gives any maximum of the density on a bond between two like atoms of a non-metal or metalloid to those atoms.", "Electrons between the atoms, as in an electride, count as an atom's unless the density has a maximum there.", "The values leave out spin–orbit coupling."], "structure": {"cell": {"a": 11.07, "b": 4.604, "c": 8.974, "beta": 99.83}, "sites": [["Sr", "2a", 0, 0, 0], ["Sr", "4i", 0.3758, 0, 0.6155], ["Pd", "4i", 0.0873, 0, 0.6361], ["Pd", "4i", 0.2657, 0, 0.9144], ["Sn", "4i", 0.3202, 0, 0.2195]], "relaxed_in": "r²SCAN", "starting_structure": "a calculated one from the Open Quantum Materials Database"}, "values": {"mean_charges_e": {"Sr": 1.37, "Pd": -0.92, "Sn": -0.21}, "charges_of_unlike_sites_e": {"Sr1": 1.43, "Sr2": 1.35, "Pd1": -1.02, "Pd2": -0.83}, "mean_basin_volumes_Å3": {"Sr": 20.4, "Pd": 26.3, "Sn": 29.4}}, "ground_state": {"method": "r²SCAN", "program": "our DFT code", "energy_above_hull_meV_per_atom": 17, "magnetic_order": "none"}, "run_times": {"this_property": ["Our DFT code, r²SCAN single point with Bader charges (9 atoms, 450 k-points): 17 s on 16 vCPUs (AMD EPYC)."]}}